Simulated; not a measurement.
{"formula": "MgHg3Se4", "space_group": "I-42m", "property": "band gap", "method": {"name": "HSE06, without phonons or spin–orbit coupling, but for the values that name the coupling", "program": "dft"}, "notes": ["The change that spin–orbit coupling makes to the gap is from HSE06 made self-consistent with it.", "In our tests on 16 gaps under 4 eV, HSE06 with the coupling was 0.2 eV narrower than measured on average, and it can be 1 eV narrower in an ionic crystal.", "The remaining notes are on the crystal's structure and ground state.", "The ground state's two gaps alone don't show whether spin–orbit coupling has inverted the bands."], "structure": {"cell": {"a": 6.089, "c": 12.171}, "sites": [["Mg", "2a", 0, 0, 0], ["Hg", "2b", 0, 0, 0.5], ["Hg", "4d", 0, 0.5, 0.25], ["Se", "8i", 0.2431, 0.2431, 0.1218]], "relaxed_in": "r²SCAN+rVV10", "starting_structure": "a calculated one from the Alexandria database"}, "values": {"band_gap_eV": 0.78, "gap_type": "direct", "valence_top_at": "Γ", "conduction_bottom_at": "Γ", "least_direct_gap_eV": 0.78, "band_gap_with_spin_orbit_eV": 0.66, "least_direct_gap_with_spin_orbit_eV": 0.66}, "ground_state": {"method": "r²SCAN+rVV10", "program": "dft", "energy_above_hull_meV_per_atom": 36, "band_gap_eV": 0.3, "band_gap_with_spin_orbit_eV": 0.21, "magnetic_order": "none"}, "notes_on_the_results": {"on_the_method": {"known_error": "In our tests on 27 semiconductors to which it gave under 1 eV, HSE06 missed the measured gap by 0.2 eV on average."}}, "run_times": {"this_property": ["HSE06 single point (8 atoms, 75 k-points): 18 s on 16 vCPUs (AMD EPYC).", "HSE06 single point with band energies (8 atoms, 75 k-points, bands at 3 k-points): 39 s on 16 vCPUs (AMD EPYC).", "HSE06+SOC single point (8 atoms, 75 k-points): 2.7 min on 16 vCPUs (AMD EPYC).", "HSE06+SOC single point with band energies (8 atoms, 75 k-points, bands at 3 k-points): 3.3 min on 32 vCPUs (AMD EPYC).", "Together these used 2.8 vCPU-hours."]}}